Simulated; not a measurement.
{"formula": "SrYSi3", "space_group": "Cmcm", "property": "optical response and colour of a metal", "method": {"name": "r²SCAN", "program": "dft", "known_error": "In our tests on 21 metals, its reflectance near 633 nm missed the measured one by 4 percentage points in the median, but by 19 to 28 in copper, TiN and AuAl₂, and in an earlier test by 38 in VN."}, "notes": ["The spectrum is that of independent particles, without local fields or spin–orbit coupling. The free electrons' damping isn't calculated, but taken as 0.1 eV. The transitions between bands are smeared by 0.1 eV, and their lifetimes, which would smooth peaks and dips, are left out.", "A reflectance is a flat surface's at normal incidence, and the colour is that of its mirror reflection in daylight. They and ε are means over polarisations. The film is free-standing and has that mean ε, and the sunlight is AM1.5G. The sphere is far smaller than the wavelength, and a value for a range is a mean over photon energy. The dip is the lowest clear local minimum from 390 to 750 nm, and its place is only rough.", "The lowest plasmon is taken as the first energy at which ε₁ rises through zero with an ε₂ under 2, or under 5 if that zero is sharp. The strongest peak of energy loss can lie far higher. Over 8 eV ε₁ often grazes zero, so the plasmon can be many eV wide, and another zero could have counted. Its energy hasn't been tested against measurement."], "values": {"unscreened_plasma_energy_of_free_electrons_eV": 3.92, "least_unscreened_plasma_energy_over_polarisations_eV": 2.41, "polarisation_of_plasmon_and_onset": "along c", "lowest_plasmon_eV": 13.78, "interband_onset_eV": null, "reflectance_percent": {"450 nm": 44, "550 nm": 50, "633 nm": 54, "650 nm": 56}, "permittivity_at_633_nm": {"ε1": -4.8, "ε2": 13}, "dip_in_reflectance": {"wavelength_nm": 440, "reflectance_percent": 43}, "interband_ε2": {"0.5 eV": 57, "0.75 eV": 37, "1 eV": 34, "1.25 eV": 31, "1.5 eV": 21, "2 eV": 13, "3 eV": 13, "5 eV": 8.1}, "plasmonic_quality_−ε1/ε2_at_633_nm": 0.37, "colour_CIELAB": {"L*": 77, "a*": 1, "b*": 7, "C*": 7}, "sunlight_absorbed_by_an_opaque_piece_percent": 41, "daylight_through_a_10_nm_film_percent": 36, "width_of_hyperbolic_range_eV": 0.0, "absorption_of_a_small_sphere_in_water_um2_per_um3": {"400 to 700 nm": 19, "700 to 1350 nm": 5.3}, "mean_interband_ε2_from_800_to_2500_nm": 34}, "structure": {"cell": {"a": 4.264, "b": 25.331, "c": 4.136}, "sites": [["Sr", "4c", 0, 0.2003, 0.25], ["Y", "4c", 0, 0.9341, 0.25], ["Si", "4c", 0, 0.3407, 0.25], ["Si", "4c", 0, 0.5204, 0.25], ["Si", "4c", 0, 0.6118, 0.25]], "relaxed_in": "r²SCAN", "starting_structure": "a guess, made by putting other elements into a known structure and scaling its cell"}, "ground_state": {"method": "r²SCAN", "program": "dft", "energy_above_hull_meV_per_atom": 109, "magnetic_order": "none"}, "notes_on_the_results": {"notes": ["The free electrons' plasma energy is 3.92 eV (3.4 along a, 2.4 along b and 5.4 along c). The plasmon is given for light polarised along c, where the crystal conducts best. With the transitions between bands, the lowest plasmon lies at 13.78 eV, where that polarisation's ε₁ rises through zero and ε₂, with the free electrons' part, is 0.21.", "Up to 8 eV, the mean ε₂ of the transitions between bands has a local peak of 13 at 3.2 eV. For light polarised along c, the ε₂ of the transitions between bands is already over 1 at 0.3 eV, the lowest energy that is looked at, so no onset is given. A clear window, in which it stays under 1 just above the plasmon, is looked for only where the plasmon lies under 5 eV.", "At 633 nm, by axis, ε is −1.8 + 13i along a, 1.0 + 11i along b and −14 + 15i along c. Depending on the polarisation, it reflects 50% along a, 43% along b and 71% along c, a contrast of 28 points.", "The absorption of a small sphere of it in water has no strong, clear peak between 0.5 and 5 eV, but rises to 65 μm² per μm³ by 5 eV. The sphere's plasmon needs ε₁ near −3.5 and a small ε₂.", "From 1.92 eV to 4.65 eV, ε₁ is negative for one polarisation and positive for another, and that is the widest of several such stretches. But to count as hyperbolic it has to be larger in size than ε₂ in both, and no such range is 0.05 eV wide. Within that stretch it comes nearest at 2.60 eV, where ε is 1.5 + 7.4i along a, 7.9 + 12i along b and −8.3 + 8.5i along c."]}, "run_times": {"this_property": ["r²SCAN single point with independent-particle optics (10 atoms, 288 k-points, 144-point k-mesh for the optics, 119 bands, k·p interpolation between the k-points): 3.3 min on 4 vCPUs (Intel Xeon)."]}}